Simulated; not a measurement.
{"material": "anatase TiO₂ with 1 Nd for Ti and 1 interstitial H in 16 formula units, in the lowest arrangement found, stress-free", "wanted": "its permittivity, soft modes and gap, as a capacitor's dielectric", "series": ["anatase TiO₂ with 1 M for Ti and 1 interstitial H in 16 formula units, in the lowest arrangement found, stress-free: M changes", "anatase TiO₂ with n times 1 Nd for Ti and 1 interstitial H, in the lowest arrangement found, stress-free: the share changes", "anatase TiO₂ with 1 Nd for Ti in 16 formula units, made neutral, in the lowest arrangement found, stress-free: what makes it neutral changes"], "method": "Plane-wave PAW DFT in VASP 6.6.1 (a patched build, r10), at 0 K and without spin, in a neutral periodic cell, Ti₁₅NdHO₃₂. It has a cutoff of 600 eV, mostly the GW potentials, a correction for Pulay stress, and 4 k-points, moved a quarter of a step off Γ. The 4f shell of Nd is held in the core. The learned potential PET-MAD relaxed all 12 distinct arrangements of the added and missing atoms. It then searched for distortions from 202 shaken starts, and PBEsol relaxed its lowest 2 minima and went on from the lowest. The arrangements had two searches, of which the second and longer favoured symmetric ones, and replaced the first only if PBEsol put it 3 meV per formula unit lower. Each functional relaxed the atoms and the lattice itself, and went on downhill wherever a vibration at Γ was unstable, alone or with a strain, whose stiffness was taken from the learned potential. So only distortions with this cell's period were tried. Force constants are by central differences: along all 144 directions in PBEsol, and along the soft and polar ones (25 in r²SCAN+rVV10 and 31 in the LDA) in the others, with PBEsol's between the rest. Optical permittivities and Born charges are by perturbation theory, which VASP doesn't have for meta-GGAs. So each permittivity that is labelled r²SCAN+rVV10 has that functional's structure and forces, but PBEsol's optical part and Born charges on that structure. For fields of 1 MV/cm, the atoms are relaxed at fixed strain under the field's forces on their zero-field Born charges, with the symmetry that the field leaves. Gaps are on a finer mesh through Γ. A hybrid's is for the r²SCAN+rVV10 structure, as PBEsol's gap there plus the hybrid's change from it on a coarse mesh. The dielectric-dependent hybrid is PBE0 with its share of exact exchange set to 1 over PBEsol's mean optical permittivity there.", "definitions": "Permittivities are relative and at fixed strain, for one domain with classical ions at 0 K, and have no part from moving walls, hopping defects or carriers. a, b and c are the conventional axes of the ideal anatase structure, as this cell deforms them. Where it shears them, values along a, b and c are along the three perpendicular directions that lie nearest to them. A mean is a third of the trace. A numerical range is for every force constant being 0.1 eV/Å² stiffer or softer, and a permittivity is given as over a value where a direction that carries a dipole is too flat to resolve. The permittivity between two fields is the change in electric displacement over the change in field, each applied to the relaxed cell. An axis's soft mode is the lowest transverse vibration that gives at least a tenth of the ions' permittivity along it, or else the one that gives most. Where several give about a tenth, a slight change in the forces can change which that is. A negative frequency is an imaginary one. A polar distortion is one that allows a polarisation which the ions on their ideal sites wouldn't, and may be only a dopant's off-centring. Shifts are from the nearest ideal sites, less the anions' mean shift. Their polarisation has no part from the electrons, and includes that of the atoms that move around a dopant or vacancy, which isn't ferroelectricity. Space groups hold within 0.012 Å, and coordinations are Hoppe's effective ones. A cell's framework is the bonds of the cations on Ti's sites, up to 1.3 times each one's mean length. The cell counts as its phase while it keeps most of the ideal framework's bonds, gains few others, and keeps roughly its shape, so it may be tilted, distorted, or rebuilt around a dopant.", "known_errors": ["Against measurements, where the first method is judged by marks that were set beforehand. In these checks alone, a cell with any polar distortion counts as having a 1/ε of 0, since none of the measured crystals is ferroelectric.", "1/ε of rutile, anatase, SnO₂ and GeO₂ at room temperature, in r²SCAN+rVV10, PBEsol and the LDA: 7 values are off by a mean 27%, 31% and 21%, or with signs −23%, −31% and −19% (mark 20%). That misses.", "1/ε of rutile, titanates and BaZrO₃ under 50 K, in r²SCAN+rVV10, PBEsol and the LDA: 6 values are off by a mean 32%, 49% and 31%, or with signs −27%, −49% and −2.7% (mark 20%). That misses.", "1/ε between undoped oxides or their axes, in r²SCAN+rVV10, PBEsol and the LDA: 20 changes are off by 23%, 24% and 26% of their mean size (mark 50%); the sign is right in 20, 20 and 20 of 20 (mark 80%). That passes. Scored again afterwards, with each polar cell's own permittivity: 20 changes are off by 24%, 26% and 26% of their mean size; the sign is right in 20, 19 and 20 of 20.", "1/ε with doping or alloying, in rutile, perovskites and MgO, where Al in rutile has only a sign, in r²SCAN+rVV10, PBEsol and the LDA: 7 changes are off by 132%, 122% and 136% of their mean size (mark 50%); the sign is right in 8, 5 and 7 of 10 (mark 80%). That misses. Scored again afterwards, with each polar cell's own permittivity: 7 changes are off by 62%, 72% and 63% of their mean size; the sign is right in 8, 6 and 7 of 10.", "SrTiO₃'s permittivity between ±1 MV/cm at room temperature, from a fit that is probably extrapolated, and which of two directions in rutile a field lowers more, in r²SCAN+rVV10, PBEsol and the LDA: 1 value is off by 39%, 54% and 17%, or with signs 39%, 54% and 17% (mark 30%); the sign is right in 1, 1 and 1 of 1 (mark 100%). That misses.", "Undoped oxides' soft modes at room temperature, in r²SCAN+rVV10, PBEsol and the LDA: 11 values are off by a mean 17%, 27% and 15%, or with signs −14%, −27% and −9% (mark 15%). That misses.", "Undoped oxides' lattice constants at room temperature, in r²SCAN+rVV10, PBEsol and the LDA: 12 values are off by a mean 0.2%, 0.3% and 1.2%, or with signs −0.2%, −0.3% and −1.2% (mark 0.5%). That passes.", "Undoped oxides' optical permittivity, which for the first method is PBEsol's on its structure, in r²SCAN+rVV10, PBEsol and the LDA: 7 values are off by a mean 15%, 16% and 15%, or with signs 15%, 16% and 15% (mark 10%). That misses.", "Undoped oxides' gaps, mostly optical ones, in HSE06, the dielectric-dependent hybrid, r²SCAN+rVV10, PBEsol and the LDA: 18 values are off by a mean 8%, 6%, 29%, 42% and 40%, or with signs −2.6%, 3.0%, −29%, −42% and −40% (mark 10%); 11 changes are off by 38%, 20%, 38%, 48% and 43% of their mean size (mark 50%); the sign is right in 10, 11, 10, 9 and 10 of 11 (mark 80%). That passes.", "A ferroelectric cell's permittivity is that of one frozen domain. So a dopant or strain that makes it more polar can lower it here, and yet raise it at room temperature, by bringing the Curie point nearer. No such permittivity has a check against measurements.", "A finer k-mesh moved a soft mode's force constant by up to 0.1 eV/Å² in rutile, anatase and SrTiO₃, which is about 3% of a permittivity of 100, and 30% of one of 1,000. Equivalent axes can differ by as much. Four cases were repeated whole on finer meshes, which moved their gaps by under 1%.", "In the first 63 repeats in Quantum ESPRESSO, with other potentials, PBEsol's 1/ε differed by a median 3%. Soft crystals differed more: KTaO₃'s permittivity was about 330 here and 2,500 there, and BaO's 109 and 75.", "A doped cell is one arrangement, and not an average over them. So the arrangement, and the cell's shape, can decide the sign of a change, and of a trend with the share.", "The learned potential slightly favours polar forms. Of the first 135 cells that were searched again from another seed, two ended lower, by 1 and 4 meV per formula unit. "], "static_permittivity_along_a_b_c": {"r²SCAN+rVV10": [45.0, 51.6, 25.7], "PBEsol": [50.6, 57.8, 27.4], "LDA": [42.8, 46.9, 24.9]}, "mean_static_permittivity": {"r²SCAN+rVV10": 40.8, "PBEsol": 45.2, "LDA": 38.2}, "optical_permittivity_along_a_b_c": {"PBEsol on the r²SCAN+rVV10 structure": [6.43, 6.31, 5.84], "PBEsol": [6.43, 6.3, 5.85], "LDA": [6.56, 6.36, 5.89]}, "along b (the most polarisable axis in PBEsol)": {"static_permittivity's_numerical_range": {"r²SCAN+rVV10": [50.6, 52.8], "PBEsol": [56.4, 59.5], "LDA": [46.0, 47.8]}, "permittivity_between_fields_of_±1_MV_per_cm": {"r²SCAN+rVV10": 50.7, "PBEsol": 56.1, "LDA": 46.5}, "polarisation_gained_in_each_field_uC_per_cm2": {"r²SCAN+rVV10": [4.4, 4.4], "PBEsol": [4.88, 4.88], "LDA": [4.03, 4.03]}, "energy_stored_in_each_field_J_per_cm3": {"r²SCAN+rVV10": [2.18, 2.18], "PBEsol": [2.4, 2.4], "LDA": [2.01, 2.01]}}, "soft_mode_along_a_b_c_per_cm": {"r²SCAN+rVV10": [256, 247, 284], "PBEsol": [57, 124, 274], "LDA": [265, 245, 330]}, "its_share_of_the_ions'_permittivity": {"r²SCAN+rVV10": [0.16, 0.42, 0.11], "PBEsol": [0.16, 0.12, 0.11], "LDA": [0.19, 0.13, 0.13]}, "the_cell's_lowest_and_highest_optical_vibration_per_cm": {"PBEsol": [56, 3437]}, "gap_eV": {"r²SCAN+rVV10": 2.46, "PBEsol": 2.09, "LDA": 2.09, "HSE06": 3.61, "dielectric-dependent hybrid": 3.53}, "dielectric-dependent_hybrid's_share_of_exact_exchange": 0.161, "space_group": {"r²SCAN+rVV10": "Pm, whose arrangement is itself polar", "PBEsol": "Pm, whose arrangement is itself polar", "LDA": "Pm, whose arrangement is itself polar"}, "a_b_c_A": {"r²SCAN+rVV10": [3.78, 3.793, 9.933], "PBEsol": [3.774, 3.79, 9.943], "LDA": [3.737, 3.76, 9.851]}, "angles_deg": {"r²SCAN+rVV10": [90.0, 90.5, 90.0], "PBEsol": [90.0, 90.6, 90.0], "LDA": [90.0, 90.6, 90.0]}, "volume_per_formula_unit_A3": {"r²SCAN+rVV10": 35.6, "PBEsol": 35.55, "LDA": 34.6}, "mean_polar_shift_of_Ti_along_a_b_c_A": {"r²SCAN+rVV10": [0.003, 0.0, 0.012], "PBEsol": [0.0, 0.0, 0.014], "LDA": [-0.008, 0.0, 0.022]}, "polarisation_of_the_ions'_shifts_by_formal_charges_uC_per_cm2": {"r²SCAN+rVV10": 3.2, "PBEsol": 3.6, "LDA": 5.3}, "what_explains_them_in_r²SCAN+rVV10": {"by_element": {"Ti": {"mean_bond_A": 1.939, "shortest_bond_A": 1.722, "coordination": 5.7, "largest_shift_A": 0.27, "mean_PBEsol_born_charge_along_a_b_c_e": [6.29, 6.2, 5.46]}, "Nd": {"mean_bond_A": 2.296, "shortest_bond_A": 2.262, "coordination": 5.9, "largest_shift_A": 0.04, "mean_PBEsol_born_charge_along_a_b_c_e": [4.46, 4.07, 4.41]}, "O": {"largest_shift_A": 0.68, "mean_PBEsol_born_charge_along_a_b_c_e": [-3.11, -3.04, -2.71]}, "H": {"mean_bond_A": 0.971, "shortest_bond_A": 0.971, "coordination": 1.0, "largest_shift_A": 0.64, "mean_PBEsol_born_charge_along_a_b_c_e": [0.66, 0.43, 0.38]}}, "framework's_bonds": {"ideal": 96, "lost": 2, "new": 0}, "valence_edge": {"over_the_mean_potential_at_the_oxygen_cores_eV": 122.5, "elements'_shares": {"O": 0.96}}, "conduction_edge": {"over_the_mean_potential_at_the_oxygen_cores_eV": 124.96, "elements'_shares": {"Ti": 0.96}}}, "changes": {"from": "anatase TiO₂, stress-free", "1000 over the mean static permittivity": {"r²SCAN+rVV10": 3.5, "PBEsol": 2.8, "LDA": 3.8, "methods_agree_on_the_sign": "yes"}, "the permittivity between fields of ±1 MV/cm along the most polarisable axis": {"r²SCAN+rVV10": -6.6, "PBEsol": -6.5, "LDA": -6.6, "methods_agree_on_the_sign": "yes"}, "the gap, in eV": {"r²SCAN+rVV10": -0.09, "PBEsol": -0.05, "LDA": -0.02, "HSE06": -0.08, "dielectric-dependent hybrid": 0.03, "methods_agree_on_the_sign": "no"}}, "a_further_search": "A search three times as long as the first, from another seed, ended no more than 0.5 meV per formula unit lower in PBEsol.", "r²SCAN+rVV10_structure": {"cell_A": [[7.559, 0.0, -0.035], [0.0, 7.585, 0.0], [-0.043, 0.0, 9.933]], "fractional_positions": {"Ti": "0.9944 0.0000 0.0122; 0.2533 0.2486 0.5010; 0.0055 0.2527 0.2537; 0.2235 0.0000 0.7319; 0.0062 0.5000 0.9991; 0.2533 0.7514 0.5010; 0.0055 0.7473 0.2537; 0.2497 0.5000 0.7426; 0.7580 0.2536 0.5016; 0.5086 0.2436 0.2683; 0.7369 0.0000 0.7286; 0.5052 0.5000 0.9892; 0.7580 0.7464 0.5016; 0.5086 0.7564 0.2683; 0.7569 0.5000 0.7461", "Nd": "0.4978 0.0000 0.9957", "O": "0.9807 0.0000 0.2063; 0.2516 0.2544 0.6982; 0.0029 0.2495 0.4550; 0.2101 0.0000 0.9309; 0.2565 0.0000 0.5335; 0.0003 0.2541 0.0519; 0.2478 0.2299 0.2976; 0.9957 0.0000 0.7289; 0.0280 0.5000 0.2092; 0.2516 0.7456 0.6982; 0.0029 0.7505 0.4550; 0.2533 0.5000 0.9505; 0.2496 0.5000 0.5401; 0.0003 0.7459 0.0519; 0.2478 0.7701 0.2976; 0.0048 0.5000 0.7941; 0.5133 0.0000 0.2357; 0.7494 0.2548 0.6981; 0.5039 0.2537 0.4626; 0.7834 0.0000 0.9246; 0.7467 0.0000 0.5303; 0.5168 0.2836 0.0726; 0.7526 0.2742 0.2982; 0.5005 0.0000 0.7642; 0.4402 0.5000 0.2570; 0.7494 0.7452 0.6981; 0.5039 0.7463 0.4626; 0.7591 0.5000 0.9483; 0.7614 0.5000 0.5437; 0.5168 0.7164 0.0726; 0.7526 0.7258 0.2982; 0.5031 0.5000 0.7950", "H": "0.3118 0.5000 0.2528"}}, "run_times": ["a search with the learned potential PET-MAD, 2 runs (49 atoms): 261 to 565 s each on 16 vCPUs (AMD EPYC, Intel Xeon).", "a search with the learned potential PET-MAD (49 atoms): 530 s on 32 vCPUs (AMD EPYC).", "PBEsol relaxation in VASP, 14 runs (49 atoms): 178 to 1,274 s each on 32 vCPUs (AMD EPYC, Intel Xeon).", "PBEsol forces on displaced atoms in VASP, 8 runs (49 atoms): 1,690 to 2,420 s each on 32 vCPUs (AMD EPYC).", "r²SCAN+rVV10 relaxation in VASP (49 atoms): 972 s on 32 vCPUs (AMD EPYC).", "PBEsol permittivity and Born charges by perturbation theory in VASP, 2 runs (49 atoms): 2,208 to 2,414 s each on 32 vCPUs (AMD EPYC, Intel Xeon).", "r²SCAN+rVV10 forces on displaced atoms in VASP, 5 runs (49 atoms): 1,057 to 1,772 s each on 32 vCPUs (AMD EPYC, Intel Xeon).", "r²SCAN+rVV10 relaxation under constant forces in VASP (49 atoms): 1,374 s on 32 vCPUs (AMD EPYC).", "r²SCAN+rVV10 levels on a fine mesh in VASP (49 atoms): 1,458 s on 32 vCPUs (AMD EPYC).", "PBEsol relaxation under constant forces in VASP (49 atoms): 246 s on 32 vCPUs (Intel Xeon).", "PBEsol levels on a fine mesh in VASP, 2 runs (49 atoms): 500 to 977 s each on 32 vCPUs (AMD EPYC, Intel Xeon).", "LDA relaxation in VASP (49 atoms): 540 s on 32 vCPUs (Intel Xeon).", "LDA forces on displaced atoms in VASP, 6 runs (49 atoms): 175 to 1,218 s each on 32 vCPUs (AMD EPYC, Intel Xeon).", "LDA permittivity and Born charges by perturbation theory in VASP (49 atoms): 2,950 s on 32 vCPUs (AMD EPYC).", "LDA relaxation under constant forces in VASP (49 atoms): 503 s on 32 vCPUs (Intel Xeon).", "LDA levels on a fine mesh in VASP (49 atoms): 991 s on 32 vCPUs (AMD EPYC).", "HSE06 single point in VASP (49 atoms): 1,573 s on 32 vCPUs (AMD EPYC).", "dielectric-dependent hybrid single point in VASP (49 atoms): 1,650 s on 32 vCPUs (AMD EPYC)."]}